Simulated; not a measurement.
{"formula": "Sc2ZrFe9", "space_group": "R-3m", "property": "plasma frequency and Fermi velocity", "method": {"name": "r²SCAN", "program": "The DFT code and BoltzTraP2 26.3.1", "known_error": "In our tests on 28 metals, its plasma frequencies missed the measured ones by 13% in the median and were mostly too high, most of all in the magnets Fe and FeSn, at 1.7 and 2.6 times the measured."}, "notes": ["BoltzTraP2 interpolated the bands from 968 irreducible k-points. The sums over the Fermi surface are at 300 K, without spin–orbit coupling. The plasma frequency is Drude's, unscreened. All electrons are taken to have one mean free path λ, which isn't calculated. Correlations that make electrons heavier are left out.", "These are the figures of the magnetic order that is given, and can change much with that order.", "The remaining notes are on the crystal's structure and ground state.", "r²SCAN puts the magnetic metals Cr, Fe and Co too low in energy beside many of their compounds, so one that has been made can seem unstable, most of all where that element is among its competing phases.", "r²SCAN can give a metal moments that are too large, or that the real one lacks, and can choose the wrong order."], "values": {"plasma_frequency_eV": 3.24, "rms_fermi_velocity_1e5_m_per_s": 3.21, "resistivity_times_mean_free_path_1e-16_ohm_m2": 17.2, "lowest_plasma_frequency_eV": 2.73, "highest_plasma_frequency_eV": 3.47, "resistivity_times_mean_free_path_along_best_axis_1e-16_ohm_m2": 15.1, "resistivity_times_mean_free_path_along_worst_axis_1e-16_ohm_m2": 23.9, "spin_polarisation_of_current_percent": 34}, "structure": {"cell": {"a": 4.96, "c": 23.985}, "sites": [["Sc", "6c", 0, 0, 0.1433], ["Zr", "3a", 0, 0, 0], ["Fe", "3b", 0, 0, 0.5], ["Fe", "6c", 0, 0, 0.3329], ["Fe", "18h", 0.1663, 0.8337, 0.2504]], "relaxed_in": "r²SCAN", "starting_structure": "a calculated one from the Alexandria database"}, "ground_state": {"method": "r²SCAN", "program": "dft", "energy_above_hull_meV_per_atom": 46, "magnetic_order": "ferrimagnetic"}, "notes_on_the_results": {"notes": ["The plasma frequency is 3.47 eV in the ab plane and 2.73 along c, with a root mean square of 3.24.", "The resistivity times λ is 15.1 × 10⁻¹⁶ Ω m² in the ab plane and 23.9 along c, with a harmonic mean of 17.2.", "The mean plasma frequency is 2.65 eV for the majority spin and 1.86 eV for the minority spin, which add in squares. In these sums the two spins have 0.18 and 0.38 states per eV and atom, with root-mean-square velocities of 4.65 and 2.24 × 10⁵ m/s. With one relaxation time, the current's spin polarisation is 34%, in favour of the majority spin."]}, "run_times": {"this_property": ["r²SCAN single point with band energies, 9 runs (12 atoms, 500 k-points, spin-polarised): from 20 s (bands at 58 k-points) to 56 s (bands at 320 k-points) on 16 vCPUs (AMD EPYC), summing to 5.4 min.", "BoltzTraP2, band interpolation and Boltzmann transport, 4 runs (12 atoms): from 6 s (16 bands, 58 irreducible k-points) to 15 s (17 bands, 968 irreducible k-points) on 4 vCPUs (Intel Xeon), summing to 35 s.", "Together these used 89 vCPU-minutes."]}}